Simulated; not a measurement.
{"formula": "C8H10Br3NO8Pb", "space_group": "P-1", "property": "orbital make-up of the electronic states", "method": {"name": "r²SCAN+rVV10, with Löwdin's projections of the states", "program": "our DFT code", "known_error": "In our tests on 61 crystals, our DFT code and VASP agreed within 0.05 eV on a centre and 1 point on a share nine times in ten, but another choice of orbitals often changes a share by 10 to 60% of itself, and typically moves a centre by 0.1 eV, or by 0.3 for an early metal's d and 0.7 for a metal's p."}, "notes": ["Our DFT code projects the states on free atoms' orbitals, made orthogonal by Löwdin's method, and our own script averages over energy, so counts and shares are approximate.", "A shell's centre is the mean energy of the middle 80% of its filled states, over all its element's atoms, and its marks are the means around their 10% and 90% points. Its count includes its share of the bonds, so a formally empty shell has one too.", "Energies are from the valence-band top, and states are counted down to −12 eV, or −17 for Pb 6s. A shell may have gaps between its marks, so its centre is a mean and needn't be a level. Weight in a distant band can pull a mark far out, and the centre too.", "The shares of the highest filled and the lowest empty state are means over any states that are degenerate with them. Those within 0.3 eV can differ, since a flatter band nearby can outweigh that state.", "The rest of the states lies in shells that aren't named, such as most elements' outer s, or in no orbital, as between the atoms.", "These states are calculated without spin–orbit coupling, which would split Br 4p and Pb 6p.", "The remaining notes are on the crystal's structure and ground state.", "The gap in r²SCAN+rVV10 is typically 20 to 30% too narrow, by our tests."], "caution": "Some of these results are doubtful; see the notes after them.", "structure": {"cell": {"a": 7.385, "b": 9.079, "c": 12.404, "alpha": 70.18, "beta": 73.21, "gamma": 67.13}, "sites": [["N", "2i", 0.2359, 0.0132, 0.0869], ["H", "2i", 0.0504, 0.3275, 0.2369], ["H", "2i", 0.1511, 0.6888, 0.7695], ["H", "2i", 0.166, 0.7051, 0.5962], ["H", "2i", 0.1475, -0.0072, 0.3282], ["H", "2i", 0.1362, 0.1061, 0.1219], ["H", "2i", 0.2655, 0.7907, 0.4725], ["H", "2i", 0.2764, 0.9004, 0.1431], ["H", "2i", 0.3114, 0.0559, 0.3276], ["H", "2i", 0.3056, 0.3856, 0.6746], ["H", "2i", 0.4839, 0.7563, 0.3098], ["Pb", "2i", 0.355, 0.4549, 0.4096], ["C", "2i", 0.0041, 0.6828, 0.2862], ["C", "2i", 0.1247, 0.1681, 0.7889], ["C", "2i", 0.1275, 0.1618, 0.9014], ["C", "2i", 0.237, 0.02, 0.976], ["C", "2i", 0.2402, 0.0315, 0.7455], ["C", "2i", 0.3536, 0.8855, 0.9265], ["C", "2i", 0.3567, 0.8893, 0.8134], ["C", "2i", 0.4884, 0.7485, 0.7597], ["O", "2i", 0.03, 0.745, 0.7354], ["O", "2i", 0.0638, 0.4317, 0.652], ["O", "2i", 0.1745, 0.6885, 0.2821], ["O", "2i", 0.27, 0.6828, 0.5279], ["O", "2i", 0.2806, 0.9525, 0.3458], ["O", "2i", 0.3401, 0.2484, 0.2941], ["O", "2i", 0.4177, 0.64, 0.7642], ["O", "2i", 0.4443, 0.3613, 0.6823], ["Br", "2i", 0.026, 0.6471, 0.0434], ["Br", "2i", 0.2426, 0.0445, 0.5884], ["Br", "2i", 0.489, 0.3066, 0.9803]], "relaxed_in": "r²SCAN+rVV10", "starting_structure": "a measured one from the Crystallography Open Database"}, "values": {"filled_shells": {"N 2p": {"electrons_per_atom": 4.1, "centre_eV": -5.82, "lower_mark_eV": -9.9, "upper_mark_eV": -0.5}, "H 1s": {"electrons_per_atom": 0.4, "centre_eV": -8.24, "lower_mark_eV": -9.5, "upper_mark_eV": -5.5}, "Pb 6s": {"electrons_per_atom": 1.9, "centre_eV": -6.3, "lower_mark_eV": -9.1, "upper_mark_eV": -1.7}, "Pb 6p": {"electrons_per_atom": 0.9, "centre_eV": -4.28, "lower_mark_eV": -7.8, "upper_mark_eV": -1.8}, "C 2p": {"electrons_per_atom": 2.4, "centre_eV": -6.07, "lower_mark_eV": -10.6, "upper_mark_eV": -1.5}, "O 2p": {"electrons_per_atom": 4.8, "centre_eV": -4.81, "lower_mark_eV": -8.8, "upper_mark_eV": -2.2}, "Br 4p": {"electrons_per_atom": 5.0, "centre_eV": -3.17, "lower_mark_eV": -6.3, "upper_mark_eV": -1.6}}, "shares_within_0.3_eV_of_the_valence_band_top_percent": {"C 2p": 48, "N 2p": 30, "Br 4p": 18, "O 2p": 1, "the rest": 2}, "shares_within_0.3_eV_of_the_conduction_band_bottom_percent": {"C 2p": 46, "Br 4p": 23, "Pb 6p": 4, "O 2p": 2, "H 1s": 1, "N 2p": 1, "the rest": 23}, "shares_of_the_highest_filled_state_percent": {"C 2p": 52, "N 2p": 29, "Br 4p": 16, "O 2p": 1, "the rest": 2}, "shares_of_the_lowest_empty_state_percent": {"Br 4p": 36, "C 2p": 26, "Pb 6p": 4, "O 2p": 1, "N 2p": 1, "H 1s": 1, "the rest": 32}}, "ground_state": {"method": "r²SCAN+rVV10", "program": "our DFT code", "energy_above_hull_meV_per_atom": 199, "magnetic_order": "none"}, "notes_on_the_results": {"notes": ["What a shell has below the lowest energy that is counted, as in the 2s bands of N, O and F, is left out, so its count can be short. That limit may run through a band here, so the marks and centres of C 2p may depend on it.", "The remaining notes are on the crystal's structure and ground state.", "Its volume ends 6% smaller than in the measured structure from which it began. The calculation leaves out thermal and zero-point expansion."]}, "run_times": {"this_property": ["Our DFT code, r²SCAN+rVV10 single point with density of states (62 atoms, 36 k-points, 315-point k-mesh for the density of states): 3.5 min on 16 vCPUs (AMD EPYC)."]}}